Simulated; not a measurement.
{"formula": "La2WO6", "space_group": "Pmn2_1", "property": "point defect", "of": {"defect": "Yb on La's site", "site": ["La", "2a", 0, 0.0371, 0]}, "method": {"name": "r²SCAN supercell at one k-point, searched from several starting structures in PBEsol, corrected for its size, and set against HSE06's band edges", "program": "VASP 6.6.1, with our DFT code for the band edges and the permittivity, and pydefect 0.10.1 for the correction", "known_error": "Levels of a 4f shell weren't checked against measurement, but in r²SCAN Eu's lay 1.1 and 2.9 eV nearer the valence band, in two crystals, than an empirical model of spectra puts them; formation energies were 0.5 eV off for Schottky and Frenkel pairs, nearly all in halides, and a like calculation of neutral oxygen vacancies was 0.8 eV off."}, "notes": ["Where Yb has a partly filled d or f shell, its levels are less sure, since r²SCAN misplaces such a shell. Spin–orbit coupling is left out, though it is strong in the f shell of Yb.", "The remaining notes are on the crystal's structure and ground state.", "A real form can lie above another if it is made at high pressure or temperature. DFT can also misrank two forms, as r²SCAN puts rutile above anatase, and hcp Co above bcc.", "In a wide-gap oxide of Ti, V, Nb, Ta, Mo or W, the gap in r²SCAN is typically 0 to 15% below the measured edge of absorption, by our tests."], "caution": "Some of these results are doubtful; see the notes after them.", "values": {"host_band_gap_eV": 4.34, "stable_charges": [1, 0, -1], "transition_levels": [{"charges": "+1/0", "above_valence_band_eV": 0.87, "below_conduction_band_eV": 3.47}, {"charges": "0/-1", "above_valence_band_eV": 3.36, "below_conduction_band_eV": 0.98}], "formation_energy_with_fermi_level_at_valence_band_top_eV": {"+1": -0.92, "0": -0.04, "-1": 3.32}, "formation_energy_with_fermi_level_in_mid_gap_eV": -0.04, "growth_for_these_energies": {"favours_the_defect": "most", "chemical_potentials_from_elements_at_0_K_eV": {"Yb": -3.72, "La": -4.6}, "in_equilibrium_with": ["solid Yb₂WO₆ from the Materials Project"]}, "unpaired_electrons": {"+1": 2, "0": 1, "-1": 0}, "capture_of_a_carrier": {"charge_before": -1, "captures": "hole", "zero_phonon_line_eV": 3.36, "relaxation_energy_eV": 0.62, "mean_phonon_energy_meV": 64, "huang_rhys_factor": 9.7, "classical_barrier_to_nonradiative_capture_eV": 3.02, "emission_peak_if_radiative_eV": 2.74, "emission_width_at_300_K_eV": 0.51}}, "structure": {"cell": {"a": 16.578, "b": 8.89, "c": 5.529}, "sites": [["La", "2a", 0, 0.0371, 0], ["La", "2a", 0, 0.7106, 0.4158], ["La", "4b", 0.1598, 0.0059, 0.5065], ["La", "4b", 0.1811, 0.3411, 0.0371], ["W", "2a", 0, 0.2492, 0.5205], ["W", "4b", 0.1682, 0.7299, 0.989], ["O", "2a", 0, 0.0077, 0.5414], ["O", "2a", 0, 0.4482, 0.5373], ["O", "4b", 0.0794, 0.2117, 0.2743], ["O", "4b", 0.0837, 0.2139, 0.7565], ["O", "4b", 0.0957, 0.874, 0.17], ["O", "4b", 0.0996, 0.7709, 0.7283], ["O", "4b", 0.1108, 0.5828, 0.1494], ["O", "4b", 0.2296, 0.572, 0.8593], ["O", "4b", 0.2416, 0.798, 0.231], ["O", "4b", 0.2449, 0.8608, 0.7701]], "relaxed_in": "r²SCAN", "starting_structure": "a measured one from the Crystallography Open Database"}, "ground_state": {"method": "r²SCAN", "program": "our DFT code", "energy_above_hull_meV_per_atom": 7, "magnetic_order": "none"}, "notes_on_the_results": {"notes": ["Charges from +1 to −1 were calculated, in a supercell of 108 atoms whose images lie 10.5 Å apart. There, at one mean-value k-point, away from Γ, VASP relaxed ten defect structures with PBEsol, and then, with r²SCAN, the best at each charge that the defect held. A relaxation stops, often at its first step in the second functional, once it is predicted to gain under 4 meV more in the first or 8 meV in the second, and that gain is counted. One that runs out of steps may have up to 50 meV left. The size correction (after Kumagai and Oba) uses a static permittivity of 18 to 25 by axis. Of three sites it is on the one that is lowest at a charge of −1, by 0.52 and 0.59 eV in PBEsol. Its other charges were started only there, and on another site its levels may differ. Of the four sites that La has, only three were calculated.", "Aligned by the mean electrostatic potential, HSE06's valence-band top lies 0.70 eV below r²SCAN's, and its conduction-band bottom 0.43 eV above r²SCAN's, whose gap is 3.21 eV with the supercell's settings. These values leave out spin–orbit coupling, which narrows the ground state's gap by 0.04 eV. Unless it is said below, a deep level stays put while those edges move, so its depth changes by that edge's shift.", "At a charge of −1, it has 7 O at 2.29 to 2.74 Å, where La had 7 O at 2.35 to 2.55 Å. At a charge of 0, with one unpaired electron and 91% of the atoms' spin on one Yb, it has 7 O at 2.24 to 2.42 Å, where La had 7 O at 2.35 to 2.55 Å. At a charge of +1, with two unpaired electrons and 75% of the atoms' spin on one Yb and one O, it has 8 O at 2.23 to 2.70 Å, where La had 7 O at 2.35 to 2.55 Å, and lies 0.3 Å off the site.", "At a charge of −1 the defect can capture a hole from the valence-band top, which frees 3.36 eV. The atoms then move, by 2.9 amu^½ Å in mass-weighted distance, and give 0.62 eV to phonons, so the emission peaks at 2.74 eV. Of that relaxation, 0.26 eV is the correction for the cell's size, mostly for the ions' polarisation beyond it. The motion and its forces are only those within the cell. By the forces that set off that motion, the phonons' mean energy is 64 meV, and so the Huang–Rhys factor is 9.7. That makes the band 0.47 eV wide at half its height in the cold, and 0.51 eV at 300 K. The two states' parabolas cross 3.0 eV up, which is the classical barrier to capture without light. Any error in HSE06's gap passes into these energies. Stiff modes rule the phonons' mean energy, so the Huang–Rhys factor is a lower bound. This isn't the light of a transition within Yb's own d or f shells, which wasn't calculated. The hole is taken from its band's edge, though by this method it first traps itself in this crystal, by 0.93 eV, which would lower the zero-phonon line by as much. In our tests in GaN, this method's emission peaks were 0.15 to 0.9 eV too low.", "O₂ is taken as no richer than at 1000 K and 1 bar, and all else is at 0 K. With the Fermi level less than 0.92 eV above the valence-band top, or less than 1.02 eV below the conduction-band bottom, its energy is below zero, so it would form until it had pushed the Fermi level back. When neutral it costs about nothing, so it mixes freely with the host.", "By this method, the last hole at a charge of +1 is bound hardly more deeply, if at all, than one that traps itself in the perfect crystal, which gains 0.93 eV with its self-interaction avoided. So it may belong or pass to the host, and that charge may not be stable. Each charge's spin was chosen in PBEsol, at a k-point that splits degenerate levels, so a higher one may be the true one. Only the nearest neighbours are listed, so longer bonds may be left out. In such a compound of W, HSE06's gap may be too wide as well as too narrow, and the levels' depths err with it. The edges' error also passes into the formation energies of charged states, and of those with a shallow or localised carrier.", "The remaining notes are on the crystal's structure and ground state.", "The crystal lies 7 meV per atom above another structure of this formula, one from the Materials Project in space group P2_12_12_1."]}, "run_times": {"this_property": ["Our DFT code, r²SCAN single point (54 atoms, 12 k-points): 43 s on 4 vCPUs (AMD EPYC).", "Our DFT code, HSE06 single point with band energies (54 atoms, 8 k-points, bands at 2 k-points): 6.3 min on 32 vCPUs (AMD EPYC).", "Our DFT code, r²SCAN single point with band energies (54 atoms, 30 k-points, bands at 4 k-points): 30 s on 16 vCPUs (AMD EPYC).", "Our DFT code, r²SCAN DFPT Γ-point phonons, permittivity and Born charges with their ground state (54 atoms, 12 k-points, further k-points of its own for the field's response): 8.0 min on 16 vCPUs (AMD EPYC).", "pydefect, finite-size charge corrections, 10 runs: 2 to 3 s each on 4 vCPUs, summing to 21 s.", "Its runs, timed or not, include those on the perfect crystal, and any on an element, but not those behind its hull of competing phases."]}}